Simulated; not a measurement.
{"formula": "Mg2Mn3O8", "space_group": "C2/m", "property": "Bader charges", "method": {"name": "r²SCAN+U (U = 1.7 eV on Mn), with Bader's analysis of the density", "program": "our DFT code", "known_error": "In our tests on over 100 crystals, our DFT code's and VASP's mean charges of an element differed by 0.01 e in the median, and by about 0.3 e at most, in perchlorates, where our DFT code's match a calculation with all the electrons."}, "notes": ["Sites are numbered by element in the order of the structure's list, and are given only where an element's atoms differ by 0.05 e or more.", "A Bader charge is not an oxidation state: in a salt it's usually smaller, and in an alloy it also counts how the atoms share the space.", "Our own script averages the atoms' charges, and gives any maximum of the density on a bond between two like atoms of a non-metal or metalloid to those atoms.", "The remaining notes are on the crystal's structure and ground state.", "In our tests on oxides, the gap in r²SCAN with a U missed measured ones by 0.5 eV on average, and was about as often too wide as too narrow.", "r²SCAN+U can choose the wrong magnetic order, or give one to a crystal that really has none."], "structure": {"cell": {"a": 10.092, "b": 5.678, "c": 4.829, "beta": 107.95}, "sites": [["Mg", "4i", 0.279, 0, 0.8577], ["Mn", "2a", 0, 0, 0], ["Mn", "4h", 0, 0.2604, 0.5], ["O", "4i", 0.1036, 0, 0.4016], ["O", "4i", 0.3932, 0, 0.5777], ["O", "8j", 0.1133, 0.2268, 0.8921]], "relaxed_in": "r²SCAN+U (U = 1.7 eV on Mn)", "starting_structure": "a calculated one from the Materials Project"}, "values": {"mean_charges_e": {"Mg": 1.77, "Mn": 2.0, "O": -1.19}, "charges_of_unlike_sites_e": {"O1": -1.14, "O2": -1.14, "O3": -1.25}, "mean_basin_volumes_Å3": {"Mg": 5.1, "Mn": 6.5, "O": 12.7}}, "ground_state": {"method": "r²SCAN+U", "program": "our DFT code", "energy_above_hull_meV_per_atom": 6, "magnetic_order": "antiferromagnetic"}, "notes_on_the_results": {"notes": ["The remaining notes are on the crystal's structure and ground state.", "The crystal lies 6 meV per atom above another structure of this formula, one built by analogy with a form of Ca₂Pt₃O₈, in space group R-3m."]}, "run_times": {"this_property": ["Our DFT code, r²SCAN+U single point with Bader charges (26 atoms, 192 k-points, spin-polarised): 83 s on 16 vCPUs (AMD EPYC)."]}}